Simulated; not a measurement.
{"formula": "Na2CuInF7", "space_group": "Pnma", "property": "electric field gradients and quadrupole couplings", "method": {"name": "r²SCAN+U (U = 3 eV on Cu)", "program": "dft", "known_error": "In our tests on 74 crystals, none a known magnet or with a U, 83 quadrupole couplings lay typically 10% from the measured ones, but small ones can be far off, and in four salts with nearly degenerate d orbitals Fe's Mössbauer splittings were mostly 1.6 to 3 times too large."}, "notes": ["The gradients are for atoms at rest. Vzz is the tensor's principal value of largest size. A coupling is the size of eQVzz/h, for the isotope's tabulated quadrupole moment Q (Stone, IAEA, INDC(NDS)-0833, 2021). A site's number counts its element's sites in the structure's order.", "Spin–orbit coupling is left out, which can move the gradients at and beside In. In our tests it moved some heavy elements' by next to nothing, and Bi's in Bi₂Se₃ by over half.", "The gradients are those of the magnetic state, whose order, uneven filling of the orbitals or slight distortion can give a site a gradient or an asymmetry that the structure's symmetry forbids. Where it makes a site's atoms differ, the largest is given. An NQR line leaves out the hyperfine field of that order, which would split it.", "The remaining notes are on the crystal's structure and ground state.", "In our tests on five chlorides and bromides, the gap in r²SCAN with a U was up to 1.5 eV too narrow. We have tested no fluoride, whose gap may be several eV too narrow.", "r²SCAN+U can choose the wrong magnetic order, or give one to a crystal that really has none."], "caution": "Some of these results are doubtful; see the notes after them.", "values": {"sites": {"Na1": {"Vzz_1e21_V_per_m2": 1.0, "asymmetry": 0.53, "isotope": "23Na", "quadrupole_coupling_size_MHz": 2.51, "highest_NQR_line_MHz": 1.31}, "Na2": {"Vzz_1e21_V_per_m2": 0.66, "asymmetry": 0.93, "isotope": "23Na", "quadrupole_coupling_size_MHz": 1.67, "highest_NQR_line_MHz": 0.947}, "Cu": {"Vzz_1e21_V_per_m2": 24.0, "asymmetry": 0.86, "Vzz_axis": "towards a neighbouring F", "isotope": "63Cu", "quadrupole_coupling_size_MHz": 128, "highest_NQR_line_MHz": 71.2}, "In": {"Vzz_1e21_V_per_m2": 8.05, "asymmetry": 0.66, "isotope": "115In", "quadrupole_coupling_size_MHz": 150, "highest_NQR_line_MHz": 24.1}, "F1": {"Vzz_1e21_V_per_m2": -6.18, "asymmetry": 0.69}, "F2": {"Vzz_1e21_V_per_m2": 7.56, "asymmetry": 0.07}, "F3": {"Vzz_1e21_V_per_m2": 8.38, "asymmetry": 0.13}, "F4": {"Vzz_1e21_V_per_m2": 6.74, "asymmetry": 0.32}, "F5": {"Vzz_1e21_V_per_m2": 11.1, "asymmetry": 0.37}}}, "structure": {"cell": {"a": 10.279, "b": 7.289, "c": 7.543}, "sites": [["Na", "4a", 0, 0, 0], ["Na", "4c", 0.2381, 0.25, 0.2774], ["Cu", "4b", 0, 0, 0.5], ["In", "4c", 0.2228, 0.25, 0.7509], ["F", "4c", 0.0769, 0.25, 0.5084], ["F", "4c", 0.1403, 0.25, 0.0048], ["F", "4c", 0.3465, 0.25, 0.5366], ["F", "8d", 0.1238, -0.005, 0.7329], ["F", "8d", 0.1369, 0.5521, 0.3419]], "relaxed_in": "r²SCAN+U (U = 3 eV on Cu)", "starting_structure": "a calculated one from the Materials Project"}, "ground_state": {"method": "r²SCAN+U", "program": "dft", "energy_above_hull_meV_per_atom": 0, "magnetic_order": "antiferromagnetic"}, "notes_on_the_results": {"notes": ["By Löwdin's projections, Cu's d orbitals hold 9.14 electrons, and dxy + dx²−y² − (dxz + dyz)/2 − dz² is +0.70, with z along the axis of Vzz. These counts move charge from anions to cations, so they compare only between sites with like neighbours, and to about 0.03 electron. A positive imbalance makes Vzz more positive, but uneven p orbitals, which aren't counted, often outweigh it.", "Where the asymmetry is near 1, Vzz's sign and axis say little.", "The remaining notes are on the crystal's structure and ground state.", "The crystal's relaxation moved far from the starting structure.", "The electrons with a U may settle in several states, and this is the lowest that a search found in this cell."]}, "run_times": {"this_property": ["r²SCAN+U single point with electric field gradients (44 atoms, 72 k-points, spin-polarised): 89 s on 16 vCPUs (AMD EPYC).", "r²SCAN+U single point (44 atoms, 72 k-points, spin-polarised): 1.9 min on 16 vCPUs (AMD EPYC).", "Together these used 53 vCPU-minutes."]}}